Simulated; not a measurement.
{"material": "amorphous Hf₃₅Sr₂₃Zr₂₂Al₂₀ oxide", "family": "amorphous high-κ oxides", "design": {"base": "Hf", "second": "Sr", "second_percent": 23, "third": "Zr", "third_percent": 22, "fourth": "Al", "fourth_percent": 20, "nitrogen": 0}, "nominal_atomic_percent": {"Al": 7.49, "Hf": 13.11, "O": 62.55, "Sr": 8.61, "Zr": 8.24}, "method": "One cell of this glass, which learned potentials quenched from the melt and DFT then relaxed. One cell's values scatter about the glass's. Springs kept the hot anions from pairing. So fast a quench leaves more disorder than a real glass has, and the composition may really crystallise or unmix. VASP then calculated the cells in r²SCAN+rVV10 at one k-point, without spin. A cell counts as relaxed if no force is over 0.15 eV/Å. A learned potential proposes how the ions follow a strain or a field, and directions in which it slides are pinned. That can leave one cell's modulus a fifth too high. The moduli are Voigt's averages, an upper bound. Neighbours are counted within 1.32 times the cation's usual distance to its three nearest anions, and their means are over the cations. The mean bond length averages each kind of bond's median. The formation energy is from the elements' crystals and molecules, whose runs had their own cutoff and k-meshes, with no correction. The electrons' responses are plain r²SCAN's. The spectrum is of independent electrons on a finer mesh, with the empty bands raised by HSE06's shift. Tauc's line is fitted where α is 30,000 to 200,000 per cm, and no gap is given where it ends well below the cells' lowest transitions. The index is at 633 nm, from ε∞ in a finite field, with that spectrum's dispersion.", "check_against_measurements": {"summary": "Against measurements on dense films and bulk glasses of oxides and oxynitrides, this method's mean error, and its root-mean-square error in a change, were: density 1% low and 5% (45 cases); Young's modulus 18% low and 21% (29 cases); index 1% high and 3% (34 cases); dielectric constant κ 3% low and 37% (76 cases); Tauc gap 13% low and 23% (31 cases, and 1 with no value). Over amorphous materials of all sorts, they were 1% high and 2% for 50 bond lengths, and 1% high and 13% for 53 coordination numbers. No formation energy or thermal conductivity was compared.", "properties": {"density": {"bar": "met", "least_change_taken_as_resolved": "12%"}, "Young's modulus": {"bar": "missed, with an error in a change of 21% (23% among films), against a bar of 11% and 64% for predicting no change", "least_change_taken_as_resolved": "26%"}, "refractive index": {"bar": "missed, with an error in a change of 4.1% among films, against a bar of 3.5% and 19% for predicting no change", "least_change_taken_as_resolved": "7%"}, "dielectric constant κ": {"bar": "missed, with an error in a change of 37% (45% among films), against a bar of 15% and 90% for predicting no change", "least_change_taken_as_resolved": "57%"}, "Tauc gap": {"bar": "missed, with an error in a change of 23%, against a bar of 9% and 39% for predicting no change", "least_change_taken_as_resolved": "26%"}, "mean bond length": {"bar": "missed, with an error in a change of 2.7% among films, against a bar of 2% and 22% for predicting no change", "least_change_taken_as_resolved": "4%"}, "mean coordination number": {"bar": "missed, with an error in a change of 13% (15% among films), against a bar of 10% and 69% for predicting no change", "least_change_taken_as_resolved": "17%"}}}, "atoms_in_the_cell": {"Al": 8, "Hf": 13, "O": 63, "Sr": 9, "Zr": 8}, "density_g_per_cm3": 6.315, "youngs_modulus_gpa": 121.59, "mean_coordination": 6.026, "mean_bond_length_angstrom": 2.202, "formation_energy_ev_per_atom": -3.564, "static_dielectric_constant": 16.692, "refractive_index": 1.96, "tauc_gap_ev": 5.515, "bulk_modulus_gpa": 106.714, "shear_modulus_gpa": 46.405, "electronic_dielectric_constant": 3.736, "hse06_gap_between_levels_at_gamma_ev": 5.373, "failures": [], "structure_from_the_learned_potential": {"cubic_cell_side_angstrom": 10.991, "positions_angstrom": {"Al": [[6.612, 4.416, 4.616], [4.011, 8.992, 9.394], [1.551, 2.771, 10.005], [2.397, 0.83, 6.112], [3.41, 6.648, 1.009], [8.673, 0.632, 10.788], [7.741, 10.591, 2.551], [1.261, 8.058, 9.916]], "Hf": [[0.906, 3.588, 4.906], [3.897, 3.512, 6.544], [8.512, 9.848, 5.839], [1.072, 0.012, 10.858], [7.063, 9.423, 9.148], [5.619, 6.562, 7.171], [2.503, 1.391, 2.428], [9.152, 7.471, 8.212], [9.027, 3.979, 10.196], [8.911, 1.856, 4.192], [8.252, 4.856, 2.184], [3.972, 4.175, 3.34], [1.251, 8.836, 6.927]], "O": [[9.665, 5.387, 0.795], [10.422, 8.916, 5.905], [7.94, 5.687, 4.002], [0.062, 5.188, 4.05], [5.335, 7.85, 5.42], [7.223, 1.252, 2.945], [6.729, 5.121, 6.322], [8.975, 10.673, 3.852], [7.282, 4.663, 0.277], [5.015, 2.925, 8.106], [9.295, 6.41, 6.536], [4.088, 0.585, 6.537], [6.493, 3.856, 2.756], [1.063, 10.849, 6.668], [0.018, 7.987, 3.226], [4.696, 5.87, 0.109], [5.085, 3.018, 10.782], [0.364, 9.141, 10.881], [2.433, 0.888, 4.384], [6.415, 9.427, 2.812], [1.744, 1.203, 9.229], [2.876, 9.154, 5.768], [4.323, 7.954, 7.939], [3.364, 10.024, 10.774], [7.895, 3.195, 5.34], [0.176, 7.532, 8.581], [6.135, 5.759, 8.986], [9.272, 3.28, 2.773], [8.248, 8.171, 4.589], [2.095, 2.577, 6.545], [7.304, 6.929, 1.775], [1.014, 0.13, 1.837], [4.118, 7.903, 2.008], [8.148, 7.889, 10.075], [5.547, 8.495, 10.447], [7.596, 0.291, 9.426], [8.516, 3.059, 8.382], [3.944, 5.283, 7.478], [6.512, 10.364, 5.934], [2.125, 6.874, 10.817], [2.64, 3.991, 9.422], [3.744, 10.753, 2.53], [4.364, 2.396, 2.408], [10.645, 3.927, 6.594], [8.974, 5.521, 8.865], [5.278, 5.691, 3.99], [1.953, 2.168, 0.589], [5.139, 3.208, 5.013], [2.94, 5.495, 2.232], [5.198, 10.181, 8.545], [10.327, 0.708, 10.252], [8.873, 0.812, 6.131], [8.523, 10.364, 1.021], [10.866, 1.922, 4.539], [7.034, 7.944, 7.644], [5.801, 0.468, 0.727], [2.243, 8.997, 8.769], [2.851, 4.62, 5.06], [8.848, 9.511, 7.924], [8.195, 2.286, 0.233], [0.007, 3.602, 9.952], [1.99, 3.223, 3.17], [1.143, 7.015, 5.956]], "Sr": [[3.011, 7.15, 4.289], [0.753, 4.555, 1.582], [0.439, 10.343, 4.012], [4.216, 1.11, 9.656], [10.567, 1.446, 7.811], [1.186, 5.343, 7.954], [5.154, 0.793, 4.215], [9.636, 8.146, 1.212], [6.871, 1.521, 7.366]], "Zr": [[10.361, 7.007, 4.771], [6.3, 2.381, 1.243], [4.806, 9.72, 1.325], [8.707, 4.463, 6.919], [4.599, 4.451, 9.521], [4.735, 9.524, 6.575], [6.624, 7.422, 3.732], [6.603, 6.59, 10.856]]}}, "structure_relaxed_by_dft": {"cubic_cell_side_angstrom": 11.0, "positions_angstrom": {"Al": [[6.623, 4.416, 4.611], [4.013, 9.001, 9.41], [1.548, 2.774, 10.016], [2.398, 0.841, 6.135], [3.425, 6.651, 1.01], [8.681, 0.637, 10.789], [7.746, 10.595, 2.552], [1.275, 8.094, 9.908]], "Hf": [[0.912, 3.588, 4.925], [3.906, 3.525, 6.537], [8.522, 9.861, 5.825], [1.084, 0.026, 10.877], [7.067, 9.431, 9.156], [5.618, 6.562, 7.182], [2.509, 1.389, 2.44], [9.143, 7.476, 8.222], [9.02, 3.983, 10.203], [8.925, 1.858, 4.176], [8.266, 4.87, 2.189], [3.971, 4.175, 3.336], [1.239, 8.841, 6.93]], "O": [[9.677, 5.4, 0.792], [10.427, 8.927, 5.901], [7.95, 5.697, 4.013], [0.059, 5.188, 4.07], [5.336, 7.838, 5.44], [7.232, 1.249, 2.955], [6.72, 5.119, 6.319], [8.998, 10.676, 3.838], [7.299, 4.671, 0.278], [5.007, 2.931, 8.109], [9.307, 6.411, 6.546], [4.092, 0.583, 6.55], [6.524, 3.856, 2.758], [1.06, 10.859, 6.67], [0.016, 7.991, 3.23], [4.719, 5.858, 0.135], [5.098, 3.023, 10.789], [0.377, 9.159, 10.89], [2.453, 0.902, 4.404], [6.42, 9.435, 2.821], [1.749, 1.208, 9.234], [2.871, 9.154, 5.767], [4.336, 7.959, 7.96], [3.352, 10.039, 10.784], [7.915, 3.207, 5.32], [0.172, 7.569, 8.587], [6.136, 5.762, 9.0], [9.298, 3.281, 2.751], [8.25, 8.179, 4.59], [2.101, 2.588, 6.553], [7.323, 6.93, 1.777], [1.008, 0.138, 1.854], [4.137, 7.897, 2.022], [8.156, 7.902, 10.085], [5.543, 8.507, 10.467], [7.608, 0.296, 9.424], [8.513, 3.063, 8.391], [3.948, 5.29, 7.487], [6.513, 10.358, 5.945], [2.183, 6.922, 10.789], [2.629, 4.01, 9.455], [3.744, 10.756, 2.531], [4.375, 2.396, 2.407], [10.654, 3.921, 6.611], [8.978, 5.527, 8.87], [5.287, 5.69, 3.97], [1.972, 2.146, 0.583], [5.15, 3.209, 5.002], [2.93, 5.495, 2.223], [5.2, 10.185, 8.56], [10.337, 0.703, 10.259], [8.872, 0.821, 6.112], [8.516, 10.374, 1.01], [10.884, 1.929, 4.529], [7.044, 7.933, 7.67], [5.801, 0.463, 0.736], [2.255, 9.03, 8.758], [2.853, 4.631, 5.065], [8.834, 9.519, 7.908], [8.197, 2.286, 0.229], [10.997, 3.594, 9.973], [1.998, 3.221, 3.181], [1.132, 7.02, 5.974]], "Sr": [[2.999, 7.142, 4.301], [0.737, 4.52, 1.595], [0.457, 10.351, 4.025], [4.216, 1.117, 9.668], [10.56, 1.441, 7.825], [1.169, 5.355, 7.984], [5.156, 0.778, 4.218], [9.658, 8.155, 1.203], [6.868, 1.522, 7.375]], "Zr": [[10.349, 7.012, 4.775], [6.303, 2.382, 1.248], [4.809, 9.721, 1.325], [8.712, 4.466, 6.92], [4.594, 4.458, 9.534], [4.726, 9.528, 6.587], [6.619, 7.429, 3.726], [6.613, 6.596, 10.866]]}}, "run_times": ["melt and quench on the learned potential PET-MAD-S 1.6 (with VASP's single points, to correct its pressure), 6 runs (99 to 104 atoms): 8,003 to 12,975 s each on 4 vCPUs (AMD EPYC).", "r²SCAN+rVV10 relaxation in VASP, 6 runs (99 to 104 atoms): 358 to 621 s each on 16 vCPUs (AMD EPYC).", "r²SCAN response to a field in VASP, 4 runs (99 to 101 atoms): 1,465 to 3,751 s each on 16 vCPUs (AMD EPYC).", "r²SCAN+rVV10 force constants in VASP, 4 runs (99 to 101 atoms): 785 to 1,012 s each on 16 vCPUs (AMD EPYC).", "r²SCAN+rVV10 elastic constants in VASP, 6 runs (99 to 104 atoms): 895 to 2,271 s each on 16 vCPUs (AMD EPYC).", "HSE06 levels in VASP, 4 runs (99 to 101 atoms): 174 to 330 s each on 16 vCPUs (AMD EPYC, Intel Xeon).", "r²SCAN optical spectrum in VASP, 4 runs (99 to 101 atoms): 760 to 1,365 s each on 16 vCPUs (AMD EPYC)."]}